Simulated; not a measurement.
{"formula": "LaGaSe2", "space_group": "Cm", "property": "electronic permittivity and Born charges", "method": {"name": "HSE06 perturbation theory, with the ions held, on the structure from r²SCAN+rVV10", "program": "dft", "known_error": "In our tests of HSE06 on 19 crystals without moments, the electronic permittivity was typically 2% from the measured one, and at worst 35% too low."}, "notes": ["The indices and the reflectance, at normal incidence, hold well below the gap and above the vibrations, and the polarisability is by Clausius and Mossotti's relation. A single permittivity is a mean over directions, and the single index and the reflectance follow from the mean electronic permittivity. The principal indices are listed lowest first, and the birefringence is their spread.", "Tensors have x along a and y in the plane of a and b, and a Born tensor is that of the atom at its site's listed position, with a row for each direction of the field. An element's sites are numbered in the structure's order.", "The structure's stability wasn't tested in HSE06."], "caution": "Some of these results are doubtful; see the notes after them.", "structure": {"cell": {"a": 8.378, "b": 8.583, "c": 5.889, "beta": 110.98}, "sites": [["La", "4b", 0, 0.2485, 0], ["Ga", "2a", 0.0628, 0, 0.4199], ["Ga", "2a", 0.6527, 0, 0.413], ["Se", "2a", 0.2163, 0, 0.8639], ["Se", "2a", 0.7129, 0, 0.8549], ["Se", "4b", 0.3564, 0.2606, 0.4234]], "relaxed_in": "r²SCAN+rVV10", "starting_structure": "a calculated one from the Alexandria database"}, "values": {"electronic_permittivity": 11.2, "refractive_index": 3.34, "principal_refractive_indices": [3.211, 3.268, 3.532], "birefringence": 0.321, "reflectance_below_the_gap": 0.291, "electronic_polarisability_Å3_per_formula_unit": 18.2, "electronic_permittivity_tensor": [[10.7, 0, 0], [0, 12.5, 0], [0, 0, 10.3]], "born_charges_e": [{"site": "La", "mean": 3.71, "tensor": [[3.43, 0.33, -0.02], [0.64, 4.07, 0.41], [0.01, 0.07, 3.64]]}, {"site": "Ga1", "mean": 2.05, "tensor": [[2.62, 0, 0.54], [0, 1.67, 0], [0.24, 0, 1.87]]}, {"site": "Ga2", "mean": 2.04, "tensor": [[2.52, 0, -0.57], [0, 1.61, 0], [-0.3, 0, 1.98]]}, {"site": "Se1", "mean": -2.57, "tensor": [[-2.49, 0, -0.19], [0, -2.62, 0], [-0.16, 0, -2.59]]}, {"site": "Se2", "mean": -2.65, "tensor": [[-2.53, 0, 0.27], [0, -2.52, 0], [0.21, 0, -2.9]]}, {"site": "Se3", "mean": -3.15, "tensor": [[-3.49, 0, 0], [-0.09, -3.15, -0.05], [0, 0.12, -2.82]]}]}, "ground_state": {"method": "r²SCAN+rVV10", "program": "dft", "energy_above_hull_meV_per_atom": 31, "magnetic_order": "none"}, "notes_on_the_results": {"notes": ["Those differ slightly, which adds to the error of any difference between the runs, and can by itself fail a check.", "The field's first k-mesh was too coarse, so HSE06's response is from a finer one.", "Where the gap without exact exchange is narrow or closed, as it is here, HSE06's electronic permittivity can be far off.", "The remaining notes are on the crystal's structure and ground state.", "At its size, the gap in r²SCAN+rVV10 is typically 20 to 40% too narrow, by our tests, and can be under half the real one."]}, "run_times": {"this_property": ["HSE06 single point (8 atoms, 45 k-points): 23 s on 16 vCPUs (AMD EPYC).", "HSE06 DFPT permittivity and Born charges with their ground state (8 atoms, 45 k-points): 15 min on 16 vCPUs (AMD EPYC).", "r²SCAN DFPT permittivity and Born charges with their ground state (8 atoms, 45 k-points): 67 s on 16 vCPUs (AMD EPYC).", "r²SCAN DFPT permittivity and Born charges with their ground state (8 atoms, 120 k-points, further k-points of its own for the field's response): 62 s on 16 vCPUs (AMD EPYC).", "HSE06 DFPT permittivity and Born charges with their ground state (8 atoms, 175 k-points, further k-points of its own for the field's response): 5.8 min on 32 vCPUs (AMD EPYC).", "Together these used 7.7 vCPU-hours."]}}